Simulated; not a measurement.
{"formula": "Cu2InGaTe4", "space_group": "I-42m", "property": "dielectric response", "method": {"name": "r²SCAN perturbation theory for the field, and r²SCAN+rVV10 finite displacements for the vibrations, at 0 K", "program": "dft"}, "notes": ["Our six compounds of Cu had electronic permittivities 15 to 38% too high.", "The indices and the reflectance, at normal incidence, hold well below the gap and above the vibrations, and the polarisability is by Clausius and Mossotti's relation. A single permittivity is a mean over directions, and the single index and the reflectance follow from the mean electronic permittivity. The principal indices are listed lowest first, and the birefringence is their spread.", "Tensors have x along a and y in the plane of a and b, and a Born tensor is that of the atom at its site's listed position, with a row for each direction of the field.", "The listed frequencies are harmonic, at Γ and transverse, with each degenerate set given once. Stability away from Γ wasn't calculated.", "The static permittivity is for a cell that keeps its shape, so it leaves out any part from a piezoelectric strain.", "The remaining notes are on the crystal's structure and ground state.", "The ground state's two gaps alone don't show whether spin–orbit coupling has inverted the bands.", "r²SCAN+rVV10 puts Cu's and Ag's filled d levels too high, so such a compound's gap is typically 0.6 to 1.1 eV too narrow, and can close.", "With spin–orbit coupling a gap in r²SCAN+rVV10 is usually too narrow, unless the bands are inverted, so it needn't be nearer the real one than the gap without."], "caution": "Some of these results are doubtful; see the notes after them.", "values": {"static_permittivity": 14.2, "electronic_permittivity": 12.1, "ionic_permittivity": 2.05, "refractive_index": 3.48, "principal_refractive_indices": [3.445, 3.445, 3.547], "birefringence": 0.102, "reflectance_below_the_gap": 0.306, "electronic_polarisability_Å3_per_formula_unit": 42.6, "static_permittivity_tensor": [[14.3, 0, 0], [0, 14.3, 0], [0, 0, 13.9]], "electronic_permittivity_tensor": [[11.9, 0, 0], [0, 11.9, 0], [0, 0, 12.6]], "born_charges_e": [{"site": "Cu", "mean": 0.78, "tensor": [[0.87, -0.03, 0], [0.03, 0.87, 0], [0, 0, 0.61]]}, {"site": "In", "mean": 2.83, "tensor": [[2.96, 0, 0], [0, 2.96, 0], [0, 0, 2.56]]}, {"site": "Ga", "mean": 2.54, "tensor": [[2.55, 0, 0], [0, 2.55, 0], [0, 0, 2.54]]}, {"site": "Te", "mean": -1.73, "tensor": [[-1.81, -0.78, 0.01], [-0.78, -1.81, 0.01], [-0.01, -0.01, -1.58]]}], "infrared_active_frequencies_cm-1": [49, 68, 76, 143, 148, 169, 174, 181, 192, 219], "permittivity_that_each_adds": [0.15, 0.01, 0.01, 0.04, 0.12, 0.71, 0.1, 0.15, 0.52, 0.24], "other_optical_frequencies_cm-1": [66, 133, 136, 146, 172], "highest_polar_longitudinal_frequency_cm-1": 225}, "structure": {"cell": {"a": 6.108, "c": 12.145}, "sites": [["Cu", "4d", 0, 0.5, 0.25], ["In", "2a", 0, 0, 0], ["Ga", "2b", 0, 0, 0.5], ["Te", "8i", 0.2376, 0.2376, 0.3631]], "relaxed_in": "r²SCAN+rVV10", "starting_structure": "a calculated one from the Alexandria database"}, "ground_state": {"method": "r²SCAN+rVV10", "program": "dft", "energy_above_hull_meV_per_atom": 4, "magnetic_order": "none"}, "notes_on_the_results": {"notes": ["The least direct gap is only 0.33 eV in r²SCAN, whose gaps are usually too narrow, so the electronic permittivity and the figures that follow from it may be too large. In our tests r²SCAN's ε∞ was 7% above measurement in GaAs, but 29% in Cu₂O, whose band edge has d states.", "Of the 2.05 that the ions add to the mean permittivity, 0.71 comes from the vibration at 169 cm⁻¹ (kinetic energy 49% Te, 34% In and 15% Cu), 0.52 from that at 192 cm⁻¹ (62% Ga and 35% Te) and 0.24 from that at 219 cm⁻¹ (70% Ga and 27% Te). The lowest vibration that adds 0.1 or more is at 49 cm⁻¹ (51% Te, 22% Cu and 22% In), and adds 0.15. The polar vibrations' mean frequency, weighted by what each adds and taken over inverse squares, is 129 cm⁻¹.", "The lowest optical vibration's kinetic energy is 51% Te, 22% Cu and 22% In, and the highest one's 70% Ga and 27% Te.", "Spin–orbit coupling more than halves the gap in r²SCAN+rVV10, so these values, which leave it out, may be far off.", "With so narrow a gap the electronic permittivity can be far off."], "on_the_method": {"known_error": "In our tests against measurements, in r²SCAN, electronic permittivities over 5, in transition metals' compounds, were typically 16% too high (12 crystals), and static ones under 20 in those compounds were 13% off (10, mostly measured at room temperature)."}}, "run_times": {"this_property": ["r²SCAN+rVV10 finite-difference Γ-point phonons with their ground state (8 atoms, 200 k-points): 73 s on 16 vCPUs (AMD EPYC).", "r²SCAN DFPT permittivity and Born charges with their ground state (8 atoms, 200 k-points, further k-points of its own for the field's response): 75 s on 16 vCPUs (AMD EPYC).", "Together these used 39 vCPU-minutes."]}}